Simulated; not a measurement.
{"formula": "RbNpTeSe", "space_group": "R3m", "property": "Bader charges", "method": {"name": "r²SCAN+rVV10, with Bader's analysis of the density", "program": "our DFT code", "known_error": "In our tests on over 100 crystals, our DFT code's and VASP's mean charges of an element differed by 0.01 e in the median, and by about 0.3 e at most, in perchlorates, where our DFT code's match a calculation with all the electrons."}, "notes": ["A Bader charge is not an oxidation state: in a salt it's usually smaller, and in an alloy it also counts how the atoms share the space.", "Our own script averages the atoms' charges, and gives any maximum of the density on a bond between two like atoms of a non-metal or metalloid to those atoms.", "The values leave out spin–orbit coupling.", "The remaining notes are on the crystal's structure and ground state.", "A partly filled 5f shell has several states in r²SCAN, and a calculation can end in one that is up to 0.1 eV per atom above the lowest, with another gap and another ranking of the magnetic orders.", "The ground state's moments on neptunium are the spins alone, without the orbital moments that spin–orbit coupling brings. The real moments on neptunium, and their order, may be quite different, or they may vanish.", "r²SCAN puts the filled 5f levels of neptunium too high and the empty ones too low, so the real gap may be much wider than r²SCAN's.", "With spin–orbit coupling a gap in r²SCAN+rVV10 is usually too narrow, so it needn't be nearer the real one than the gap without.", "r²SCAN+rVV10 can choose the wrong magnetic order, or give one to a crystal that really has none."], "caution": "The crystal's structure or ground state is in some doubt; see the notes after the results.", "structure": {"cell": {"a": 4.443, "c": 24.89}, "sites": [["Rb", "3a", 0, 0, 0], ["Np", "3a", 0, 0, 0.1782], ["Te", "3a", 0, 0, 0.7706], ["Se", "3a", 0, 0, 0.5726]], "relaxed_in": "r²SCAN+rVV10", "starting_structure": "a calculated one from the Alexandria database"}, "values": {"mean_charges_e": {"Rb": 0.78, "Np": 1.73, "Te": -1.21, "Se": -1.31}, "mean_basin_volumes_Å3": {"Rb": 29.5, "Np": 23.5, "Te": 48.0, "Se": 39.7}}, "ground_state": {"method": "r²SCAN+rVV10", "program": "our DFT code", "energy_above_hull_meV_per_atom": 28, "magnetic_order": "antiferromagnetic"}, "notes_on_the_results": {"notes": ["The remaining notes are on the crystal's structure and ground state.", "In its magnetic order, a distortion shifts atoms by up to 0.01 Å, which is averaged out in the structure that is given."]}, "run_times": {"this_property": ["Our DFT code, r²SCAN+rVV10 single point with Bader charges (16 atoms, 80 k-points, spin-polarised): 22 min on 16 vCPUs (Intel Xeon)."]}}